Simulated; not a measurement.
{"formula": "Pm6ReO12", "space_group": "R-3", "property": "magnetic ground state among collinear orders", "method": {"name": "r²SCAN", "program": "our DFT code", "known_error": "On insulators without a U in our tests, it told rightly whether a magnet has a net moment or is an antiferromagnet in 124 of 135, missed measured ordered moments by 0.4 μB on average, and gave an order to 9 of 22 that really have none. Its competing phases and elements may have used any of our builds. Put on one zero, their energies agreed within 0.13 meV per atom in nine of ten, but about one magnetic run in fifty ended in another state."}, "notes": ["The moments are spins alone, and a site's is that within a sphere whose radius is about 0.4 of its atom's shortest bond. That holds only a third to three quarters of a 4d or 5d ion's spin.", "The values with spin–orbit coupling rest on a further run, with no atom moved and the spins started along c. All the others leave it out. That run, and the one without it on the same k-points, are VASP's in r²SCAN, since our DFT code can't add it with our PAW files that hold 4f electrons in the core. VASP's hold them there too.", "Pm is calculated as trivalent, with its 4f electrons held in the core, so their moment and levels are left out. Its PAW file is pslibrary's, regenerated with an added f projector that was set by agreement with VASP.", "The ground state's values with spin–orbit coupling are our DFT code's without it, plus the changes that VASP finds in r²SCAN, since our DFT code can't add it with our PAW files that hold 4f electrons in the core.", "The magnetic orders were compared without spin–orbit coupling, which is strong on Re, and can change which is lowest."], "caution": "Some of these results are doubtful; see the notes after them.", "structure": {"cell": {"a": 10.067, "c": 9.623}, "sites": [["Pm", "18f", 0.0458, 0.2564, 0.6454], ["Re", "3a", 0, 0, 0], ["O", "18f", 0.0364, 0.2257, 0.4028], ["O", "18f", 0.0404, 0.1803, 0.8931]], "relaxed_in": "r²SCAN", "starting_structure": "a calculated one from the Open Quantum Materials Database"}, "values": {"magnetic_order_without_4f_moments": "ferromagnetic", "kind_of_order_is_decided_in_this_method": false, "net_moment_without_4f_moments_μB_per_formula_unit": 1.0, "magnetisation_without_4f_moments_T": 0.041, "site_moments_without_4f_moments_μB": {"Re": 0.46}, "with_spin_orbit": {"sizes_of_spin_moments_without_4f_moments_μB": {"Re": 0.38}, "net_spin_moment_without_4f_moments_μB_per_formula_unit": 0.77}, "without_it_on_the_same_k_points": {"sizes_of_spin_moments_without_4f_moments_μB": {"Re": 0.47}, "net_spin_moment_without_4f_moments_μB_per_formula_unit": 1.0}, "list_of_orders": [{"order": "spins opposed in 1/3 of the Re–Re pairs at 6.64 Å", "energy_meV_per_magnetic_atom": 0.0}, {"order": "parallel spins", "energy_meV_per_magnetic_atom": 0}, {"order": "spins opposed in all of the Re–Re pairs at 6.64 Å", "energy_meV_per_magnetic_atom": 0.3}, {"order": "spins opposed in 2/3 of the Re–Re pairs at 6.64 Å", "energy_meV_per_magnetic_atom": 0.3}]}, "ground_state": {"method": "r²SCAN", "program": "our DFT code", "energy_above_hull_meV_per_atom": 8}, "notes_on_the_results": {"notes": ["By their coarse meshes of k-points, the list's energies can be several meV off.", "The magnetic order is undecided, since the lowest states are too close to rank with confidence. One of them has opposed spins and no net moment, and the values are for another.", "This is the lowest state found from five collinear starts. The list's distances and energies, per Re, are from rougher runs with fewer k-points, on the structure relaxed from parallel spins. With the full k-points, and relaxed only where that promised a gain, the best other state lies within 0.1 meV per Re of it. In the rougher runs, an opposed order at +0.3 meV per Re has a gap in r²SCAN that is 0.06 eV wider than parallel spins'. The list leaves out the state without moments, which lies at +359.", "Without a U, the gap in r²SCAN of a compound with moments on an open d shell can be several times too narrow."]}}